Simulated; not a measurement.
{"formula": "AgGaPoSe", "space_group": "I2_12_12_1", "property": "relaxed structure and formation energy", "method": {"name": "r²SCAN+rVV10", "program": "our DFT code", "known_error": "On compounds with a large volume per atom in our tests, it missed measured formation enthalpies by 0.06 eV per atom and volumes by 1.7% on average."}, "notes": ["A learned potential took the relaxation's first steps, and DFT finished it. No distortion of lower symmetry was looked for, except any that an order of spins or orbitals brings, so the crystal may be unstable against one.", "The hull is built from a list of measured and predicted phases of these elements, in the same method. Most of those were relaxed by a learned potential and then loosely by DFT, which in a few left the potential's cell as it was.", "In our tests the cohesive energies of 22 transition metals missed by 0.4 eV per atom on average, and a compound carries its elements' errors in proportion.", "Without spin–orbit coupling, which lowers free atoms of Tl, Pb, Bi and Po, the cohesive energy is too high.", "The density takes Po's mass number as 209.", "Our list of phases has no other structure of this formula, so none was compared.", "Nearly all the compounds of Po from which the hull is built are copies of like elements' compounds, so a missing competing phase is likelier than usual.", "Polonium has no stable isotope, so this crystal is radioactive.", "Without spin–orbit coupling, the gap in r²SCAN+rVV10 of a compound of Pb, Bi or Po can be far wider than the real one, as it is in PbTe and Bi₂Te₃.", "With spin–orbit coupling a gap in r²SCAN+rVV10 is usually too narrow, so it needn't be nearer the real one than the gap without."], "caution": "Some of these results are doubtful; see the notes after them.", "values": {"formation_energy_eV_per_atom": -0.281, "energy_above_hull_meV_per_atom": 63, "cohesive_energy_eV_per_atom": 3.12, "band_gap_eV": 0.31, "gap_is_direct": true, "least_direct_gap_eV": 0.31, "density_g_per_cm3": 6.83, "volume_Å3_per_atom": 28.31, "magnetic_order": "none", "formation_energy_with_spin_orbit_eV_per_atom": -0.238, "band_gap_with_spin_orbit_eV": 0.0, "states_at_fermi_level_with_spin_orbit_per_eV_per_atom": 0.007, "dimensions_of_bonding": 3, "is_polar": false, "nearest_neighbours_Å": {"Ga–Se": 2.45, "Ag–Se": 2.64, "Ga–Po": 2.69}, "neighbours": {"Ag": "2 Se at 2.64 Å and 2 Po at 2.89 Å", "Ga": "2 Se at 2.45 Å and 2 Po at 2.69 Å", "Po": "2 Ga at 2.69 Å and 2 Ag at 2.89 Å", "Se": "2 Ga at 2.45 Å and 2 Ag at 2.64 Å"}, "shortest_distances_of_other_pairs_Å": {"Ag–Ag": 3.62}, "lowest_mixture_of_other_formulas": [{"formula": "Ga2PoSe2", "space_group": "I4_1md", "share_of_atoms": 0.625, "formation_energy_eV_per_atom": -0.546, "structure_is_by_analogy": true}, {"formula": "Ag", "share_of_atoms": 0.25}, {"formula": "Po", "space_group": "P3_221", "share_of_atoms": 0.125, "formation_energy_eV_per_atom": -0.024, "lies_below_the_elements_reference": true, "structure_is_by_analogy": true}], "energy_above_that_mixture_meV_per_atom": 63}, "structure": {"cell": {"a": 5.981, "b": 6.476, "c": 11.697}, "sites": [["Ag", "4c", 0, 0.25, 0.0874], ["Ga", "4c", 0, 0.25, 0.6224], ["Po", "4a", 0.7581, 0, 0.25], ["Se", "4b", 0.25, 0.9535, 0]], "relaxed_in": "r²SCAN+rVV10", "before_relaxation": {"source": "a guess, made by putting other elements into another crystal's structure, with its cell estimated from like compounds, by learned potentials and a fit to DFT's volumes", "space_group": "I2_12_12_1", "cell": {"a": 6.213, "b": 6.337, "c": 11.782}, "sites": [["Ag", "4c", 0, 0.25, 0.0924], ["Ga", "4c", 0, 0.25, 0.6212], ["Po", "4a", 0.7504, 0, 0.25], ["Se", "4b", 0.25, 0.956, 0]]}}, "notes_on_the_results": {"notes": ["The values with spin–orbit coupling rest on a further run, with no atom moved. All the others leave it out. In our tests on six compounds, our DFT code and VASP differed by 0.01 eV per atom on average in the coupling's effect on the formation energy. The states at the Fermi level that it has with the coupling are averaged over about 0.1 eV, and the mesh of k-points doesn't resolve so few.", "With a gap as narrow as this crystal's, r²SCAN+rVV10 can put the wrong valley lowest, as it does in Ge.", "The formation energy is relative to fcc Ag, α-Ga, simple cubic Po and trigonal Se.", "The relaxed crystal is itself among the listed phases, one built by analogy with a form of AgGaTeSe.", "No moments survive from a start with parallel spins.", "The band gap is direct, at Γ. The valence bands are as high at the zone-boundary point k = (0, 0, 1), to within 0.01 eV. Here k is in the reciprocal axes of the conventional cell.", "With spin–orbit coupling any gap is at most 0.04 eV."]}, "run_times": {"relaxation_and_ground_state": ["The learned potential PET-MAD, first guess at the structure, which DFT may not use (8 atoms): 9 s on 4 vCPUs (AMD EPYC).", "Our DFT code, r²SCAN+rVV10 single point, 6 runs (8 atoms): from 18 s (72 k-points, light settings) to 2.2 min (48 k-points, spin-polarised) on 4 vCPUs (Intel Xeon), summing to 7.3 min.", "Our DFT code, r²SCAN+rVV10 relaxation (8 atoms, 75 k-points, 8 steps): 5.0 min on 4 vCPUs (Intel Xeon).", "Our DFT code, r²SCAN+rVV10 single point with band energies (8 atoms, 120 k-points, bands at 102 k-points): 37 s on 16 vCPUs (Intel Xeon).", "Our DFT code, r²SCAN+rVV10 single point with band energies, 2 runs (8 atoms, 120 k-points): 64 s (bands at 18 k-points) and 65 s (bands at 10 k-points) on 4 vCPUs (Intel Xeon).", "Our DFT code, r²SCAN+rVV10+SOC single point with band energies, 2 runs (8 atoms, 72 k-points): 47 s (bands at 8 k-points) and 3.3 min (with a search for the band edges over many further k-points) on 16 vCPUs (Intel Xeon).", "Our DFT code, r²SCAN+rVV10+SOC single point with density of states (8 atoms, 75 k-points, 600-point k-mesh for the density of states): 6.0 min on 16 vCPUs (Intel Xeon).", "Together these used 3.8 vCPU-hours."]}}